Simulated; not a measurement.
{"formula": "YB2", "space_group": "P6/mmm", "property": "relaxed structure and ground state", "method": {"name": "PBE+D3", "program": "dft", "in_general": "The crystal is relaxed with density functional theory in a plane-wave PAW code, using PBE+D3, with spin. That is PBE, a GGA functional, with the D3(BJ) correction for dispersion forces. DFT starts from a learned potential's guess (PET-MAD or PET-OMat) where that lies near the starting structure, and from the starting structure too where the guess goes far. A few collinear magnetic orders are tried wherever a moment survives, and the relaxation keeps the starting symmetry unless such an order lowers it. All this is at 0 K, for perfectly ordered crystals, without zero-point energy, spin–orbit coupling or a Hubbard U."}, "values": {"volume_Å3_per_atom": 11.79, "density_g_per_cm3": 5.19, "formation_energy_eV_per_atom": -0.642, "band_gap_eV": 0.0, "magnetic_order": "none"}, "structure": {"cell": {"a": 3.265, "c": 3.832}, "sites": [["Y", "1a", 0, 0, 0], ["B", "2d", "1/3", "2/3", 0.5]], "relaxed_in": "PBE+D3", "starting_structure": "a measured one from the Crystallography Open Database", "before_relaxation": {"space_group": "P6/mmm", "cell": {"a": 3.304, "c": 3.846}, "sites": [["Y", "1a", 0, 0, 0], ["B", "2d", "1/3", "2/3", 0.5]]}}, "measured": ["Measured at an unlisted temperature: a = 3.304 Å and c = 3.846 Å (High Temperatures-High Pressures 22, 453, 1990; COD 1510853). The relaxed volume is 2.7% smaller."], "notes_on_the_results": {"notes": ["Relaxed YB₂: space group P6/mmm, 3 atoms in the primitive cell, 11.79 Å³ per atom, 5.19 g/cm³", "Neighbours: Y has 12 B at 2.69 Å and 6 Y at 3.26 Å. B has 3 B at 1.88 Å and 6 Y at 2.69 Å.", "Formation energy: −0.642 eV per atom, from hcp Y (space group P6_3/mmc) and α-rhombohedral B (space group R-3m).", "Magnetism: no moments. No lower state came from starting with parallel spins.", "Band gap (PBE+D3): none, so it is a metal. The density of states at the Fermi level, averaged over about 0.1 eV, is 0.32 per eV per atom."]}, "run_times": {"this_calculation": ["PBE+D3 single point, 4 runs (3 atoms): from 2 s (294 k-points, spin-polarised) to 3 s (1,089 k-points, spin-polarised, light settings) on 4 vCPUs (AMD EPYC), summing to 10 s.", "PBE+D3 relaxation, 2 runs (3 atoms): 3 s (1,210 k-points, 6 steps) and 7 s (6,800 k-points, 5 steps) on 4 vCPUs (AMD EPYC).", "PBE+D3 single point with band energies (3 atoms, 1,440 k-points, bands at 414 k-points): 4 s on 4 vCPUs (AMD EPYC).", "s-dftd3, D3 dispersion energies at several volumes (3 atoms): 1 s on 4 vCPUs (Intel Xeon).", "Together these used 1.7 vCPU-minutes."]}}